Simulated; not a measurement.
{"formula": "Sr2Cu4Ga3Al", "space_group": "P-4m2", "property": "orbital make-up of the electronic states", "method": {"name": "r²SCAN, with Löwdin's projections of the states", "program": "our DFT code", "known_error": "In our tests on 61 crystals, our DFT code and VASP agreed within 0.05 eV on a centre and 1 point on a share nine times in ten, but another choice of orbitals often changes a share by 10 to 60% of itself, and typically moves a centre by 0.1 eV, or by 0.3 for an early metal's d and 0.7 for a metal's p."}, "notes": ["Our DFT code projects the states on free atoms' orbitals, made orthogonal by Löwdin's method, and our own script averages over energy, so counts and shares are approximate.", "A shell's centre is the mean energy of the middle 80% of its filled states, over all its element's atoms, and its marks are the means around their 10% and 90% points. Its count includes its share of the bonds, so a formally empty shell has one too.", "Energies are from the Fermi level, and states are counted down to −12 eV, or −17 for Ga 4s, Ga 4p and Al 3p. A shell may have gaps between its marks, so its centre is a mean and needn't be a level. Weight in a distant band can pull a mark far out, and the centre too.", "Densities of states are of both spins, and are converged to about 5%, except beside narrow peaks and in dips. Those at the Fermi level are averaged over about 0.1 eV, so beside a steep edge they take in its tail.", "The rest of the states lies in shells that aren't named, such as most elements' outer s, or in no orbital, as between the atoms. Most metals' empty p shells aren't projected on, so their neighbours' counts and shares take in part of that weight.", "The empty d shell of Sr is projected on for the shares, and not for the counts.", "The d shell of Sr is wide enough to take in part of the neighbours' states, so its weight at the Fermi level can be too high."], "structure": {"cell": {"a": 4.268, "c": 10.324}, "sites": [["Sr", "2g", 0, 0.5, 0.2456], ["Cu", "1a", 0, 0, 0], ["Cu", "1b", 0.5, 0.5, 0], ["Cu", "2g", 0, 0.5, 0.6305], ["Ga", "1c", 0.5, 0.5, 0.5], ["Ga", "2g", 0, 0.5, 0.8817], ["Al", "1d", 0, 0, 0.5]], "relaxed_in": "r²SCAN", "starting_structure": "a calculated one from the Alexandria database"}, "values": {"filled_shells": {"Cu 3d": {"electrons_per_atom": 9.7, "centre_eV": -3.23, "lower_mark_eV": -3.9, "upper_mark_eV": -2.5}, "Ga 4s": {"electrons_per_atom": 1.5, "centre_eV": -6.21, "lower_mark_eV": -8.3, "upper_mark_eV": -1.6}, "Ga 4p": {"electrons_per_atom": 2.7, "centre_eV": -2.32, "lower_mark_eV": -5.3, "upper_mark_eV": -0.3}, "Al 3p": {"electrons_per_atom": 2.5, "centre_eV": -2.62, "lower_mark_eV": -7.0, "upper_mark_eV": -0.3}}, "states_at_the_fermi_level_per_eV_per_atom": 0.48, "mean_states_per_eV_per_atom_in_ranges_from_the_fermi_level": {"−1.5 to 0 eV": 0.47, "−0.3 to 0 eV": 0.51, "0 to 0.3 eV": 0.42, "0 to 1.5 eV": 0.37}, "shares_at_the_fermi_level_percent": {"Ga 4p": 42, "Sr 4d": 24, "Al 3p": 11, "Cu 3d": 10, "Ga 4s": 3, "the rest": 10}, "states_at_the_fermi_level_per_eV_per_atom_of_its_element": {"Sr 4d": 0.57, "Cu 3d": 0.12, "Ga 4s": 0.05, "Ga 4p": 0.67, "Al 3p": 0.51}}, "ground_state": {"method": "r²SCAN", "program": "our DFT code", "energy_above_hull_meV_per_atom": 71, "magnetic_order": "none"}, "notes_on_the_results": {"notes": ["Within 1.5 eV of the Fermi level the density of states, per eV and atom and averaged over about 0.1 eV, is highest (0.57) at −0.40 eV. Within 1.5 eV of the Fermi level it is lowest (0.31) at +1.25 eV."]}, "run_times": {"this_property": ["Our DFT code, r²SCAN single point with density of states, 2 runs (10 atoms, 256 k-points, 1,575-point k-mesh for the density of states): 53 to 63 s each on 16 vCPUs (Intel Xeon).", "Of these, the runs added for the analysis of the shells (methods run: r²SCAN) used 17 vCPU-minutes.", "Of these, the runs added for the analysis of the Fermi level (methods run: r²SCAN) used 14 vCPU-minutes.", "A calculation may also rest on runs that weren't added for it."]}}